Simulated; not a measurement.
{"formula": "SrSnSe2", "space_group": "P2_1/m", "property": "refractive index and optical absorption", "method": {"name": "r²SCAN+rVV10 by independent particles, moved to HSE06's gap, without excitons, local fields, phonons or spin–orbit coupling", "program": "dft", "known_error": "In our tests on 54 crystals with direct gaps over 1.2 eV, it missed the refractive index measured below the gap by 3% on average, while Abbe numbers were about a quarter too high, and absorption near the edge was often only half the measured."}, "notes": ["Coordinates of k are in the reciprocal axes of the conventional cell."], "caution": "Some of these results are doubtful; see the notes after them.", "structure": {"cell": {"a": 4.396, "b": 4.315, "c": 12.319, "beta": 90.78}, "sites": [["Sr", "2e", 0.2524, 0.25, 0.1286], ["Sn", "2e", 0.2283, 0.25, 0.6245], ["Se", "2e", 0.1962, 0.25, 0.3778], ["Se", "2e", 0.246, 0.25, 0.8729]], "relaxed_in": "r²SCAN+rVV10", "starting_structure": "a calculated one from the Open Quantum Materials Database"}, "values": {"refractive_index_at_long_wavelengths": 3.31, "electronic_permittivity": 11.0, "refractive_index_at_589_nm": 3.7, "refractive_index_at_589_nm_by_polarisation": {"at 6° from c": 3.29, "along b": 3.97, "nearly perpendicular to the bc plane": 3.94}, "birefringence_at_long_wavelengths": 0.669, "birefringence_at_589_nm": 0.679, "abbe_number": null, "onset_of_direct_absorption_at_1_per_μm_eV": 0.96, "onset_above_band_gap_eV": 0.03, "onset_of_direct_absorption_at_10_per_μm_eV": 1.73, "direct_absorption_at_589_nm_per_μm": 19, "efficiency_of_an_ideal_solar_cell_0.5_μm_thick_by_direct_absorption_percent": 29.5}, "ground_state": {"method": "r²SCAN+rVV10", "program": "dft", "energy_above_hull_meV_per_atom": 41, "magnetic_order": "none"}, "notes_on_the_results": {"notes": ["Every transition is moved up by 0.21 eV, which makes the least direct gap 0.96 eV, as in HSE06. The band gap in HSE06 is 0.93 eV, and without phonons nothing is absorbed between the two.", "The transition across r²SCAN+rVV10's least direct gap, at a point near k = (0.46, 0, −0.39), is allowed: its Kane energy 2|p|²/m is 2.03 eV, as a mean over polarisations.", "Some polarisation reaches 1 per μm at 0.96 eV, and at 2.21 eV all of them do, a spread of 1.24 eV. The first polarisation lies along a and the last along c, 89° apart.", "Up to 8 eV, the mean ε₂, smoothed by 0.1 eV, has peaks of 12 at 2.6 eV and 12 at 4.0 eV.", "Light of 589 nm lies above the direct gap, so the index there is the real part of a complex one, which we haven't tested and which can change fast with the wavelength. The mean index rises by 0.1315 from 656 to 486 nm, for an Abbe number of 20.5, which doesn't count, since the crystal absorbs at or near those wavelengths.", "Sunlight (AM1.5G) offers 51.9 mA/cm² above the band gap of 0.93 eV, of which a film 500 nm thick on a mirror, with no reflection at its front, absorbs 50.1. With only the radiative loss of a perfect absorber with that gap, a film's efficiency would be 29.5%.", "Spin–orbit coupling, which is left out, narrows the band gap by 0.05 eV, but hardly changes the least direct one.", "The onsets share the error of HSE06's gap. In our tests on 27 semiconductors to which it gave under 1 eV, HSE06 missed the measured gap by 0.2 eV on average.", "The remaining notes are on the crystal's structure and ground state.", "Another structure of this formula, one from Alexandria in space group Cm, lies 23 meV per atom below the crystal.", "At its size, the gap in r²SCAN+rVV10 is typically 20 to 40% too narrow, by our tests, and can be under half the real one."]}, "run_times": {"this_property": ["HSE06 single point with band energies (8 atoms, 60 k-points, bands at 8 k-points): 34 s on 16 vCPUs (Intel Xeon).", "r²SCAN+rVV10 single point with independent-particle optics (8 atoms, 128 k-points, 108 bands, k·p interpolation between the k-points): 82 s on 4 vCPUs (AMD EPYC).", "r²SCAN+rVV10 single point with independent-particle optics (8 atoms, 128 k-points, 1 k-point for the optics, 24 empty bands): 36 s on 4 vCPUs (Intel Xeon).", "Together these used 17 vCPU-minutes."]}}